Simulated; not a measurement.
{"fragment": "Al(C2H5)I", "formula": "AlC2H5I", "face": "θ-CuAl₂(101)", "about": "Part of a network of reactions for the thermal atomic layer deposition of CuAl2 on itself. The slab was cut from the crystal at rev-vdW-DF2's lattice (a = 6.044, c = 4.870 Å), and is 6.3 Å thick, with its lowest 42% of atoms held and Al and Cu outermost. In rev-vdW-DF2 its surface energy is 20% above that of the lowest face that was tried, (001), at chemical potentials midway between those of the film's equilibria with its two neighbouring solids. In rev-vdW-DF2's tests of this slab with Cl, CO and an adatom, a finer k-mesh than the energies' moved an energy of adsorption by up to 0.03 eV (2.5%), a wider cell (where the site was the same) by 0.01 eV (1.1%), and more held layers by 0.11 eV (10.4%), where the percentages are of those energies' mean size. By rev-vdW-DF2's static energies this ending would take up more Al even at the film's Al-poor limit, so a lone fragment here binds to a face that would probably be partly covered. The film is taken to be this form of the crystal, though it may grow in another, or be amorphous.", "method": "Plane-wave PAW DFT. rev-vdW-DF2 made the structures and vibrations, from starts that learned potentials proposed, and r²SCAN+rVV10, optB88-vdW and RPBE are single points on those structures. optB88-vdW is close kin to rev-vdW-DF2, so their agreement shows little, and RPBE has no dispersion, so it binds large fragments too weakly. A star marks what is adsorbed. Each fragment is alone in its cell on a clean face, where a film that grows is crowded and rough. Energies are electronic, with no zero-point energy unless they say so. The slab is Al48Cu24, with its lowest 30 atoms held, in a cell of 1.41 nm² by 25 Å, with a dipole correction. Its k-mesh is 2×2 shifted for structures and 3×3 shifted for energies, which are extrapolated from a Gaussian smearing of 0.2 eV. Each energy had a search for lower electronic states. rev-vdW-DF2's also tested for a magnet, and the other methods have spin only where it found one. Free molecules and solids were relaxed in rev-vdW-DF2 too, in cells and meshes of their own, and each method has one cutoff for them and the slab. Atoms count as bonded within 1.22 times the sum of their covalent radii plus 0.1 Å, and hollows of different stacking aren't told apart. Wavenumbers are with the slab held still, so by the reduced mass the stretch of a bond to one of its atoms is too low, by up to about half where that atom is much the lighter.", "search": "The learned potential PET-MAD relaxed 112 starts, which were made by docking it at random sites. It then tried 64 changes to the lowest. Another learned potential relaxed 144 more starts. DFT relaxed 5 of the proposed structures.", "known_errors": ["Against 9 binding energies of H, O and small molecules on Ru, Rh and Ir, derived from measurements, the mean absolute error was 0.33 eV (29% of the mean size) in rev-vdW-DF2, 0.49 (43%) in r²SCAN+rVV10, 0.33 (29%) in optB88-vdW and 0.29 (25%) in RPBE. In rev-vdW-DF2, all of them were too strong. RPBE's error is mostly that of NH₃ and two alkanes, which it binds too weakly or not at all. In rev-vdW-DF2, 7 differences between them of over 0.2 eV (0.61 on average) were 25% off, and 100% had the right sign. So rev-vdW-DF2 missed our pass mark (0.2 eV and 25%, with differences under 50% off and 85% right in sign). Trends between faces are barely tested. No measured case had a halogen, a precursor or a large ligand, or was on Mo or a compound.", "In all 26 whole reactions that were checked against tabulated enthalpies (of metal halides, carbonyls and RuO₄), all four methods put the way from the gaseous precursor to the film too far uphill, by a mean 1.6 to 1.9 eV a molecule (47% to 57% of the mean size). Their spread doesn't show this error, and how it's shared among the steps is unknown.", "A random 75 early fragments were searched again, about three times as hard and from another seed. In rev-vdW-DF2 that found a state over 0.1 eV lower (3% of a mean formation energy) in 6 of them, by at most 0.8 eV. The larger ones among them had had about 50 to 65 starts on PET-MAD, where later ones have 112."], "first_starts_that_became_something_else_on_PET-MAD": {"Al(C2H5)* + I*": 26, "AlI* + C2H5*": 4, "Al* + C2H5* + I*": 1}, "formation_energy_eV": {"reaction": "Al(solid) + 2 CH4(g) + HI(g) → Al(C2H5)I* + 2 H2(g)", "rev-vdW-DF2": -0.71, "r²SCAN+rVV10": -0.74, "optB88-vdW": -0.9, "RPBE": 0.16, "range": "1.06 eV, 169% of their mean size (0.19 eV without RPBE)", "signs": "differ, but only by RPBE's"}, "in_rev-vdW-DF2": {"bonded": "Al to 1 Al and 1 Cu; I to 1 Al", "bonds_to_the_slab_Å": {"Al1–Cu(s)": [2.36], "Al1–Al(s)": [2.8], "I9–Al(s)": [2.98]}, "own_bonds_Å": {"Al1–C2": 1.97, "C2–H3": 1.1, "C2–H4": 1.1, "C2–C5": 1.53, "C5–H6": 1.1, "C5–H7": 1.1, "C5–H8": 1.1, "Al1–I9": 2.67}, "bader_charge_e": 0.21, "bader_charges_e": {"Al1": 1.61, "C2": -0.67, "H3": -0.0, "H4": -0.0, "C5": 0.03, "H6": -0.02, "H7": -0.0, "H8": -0.03, "I9": -0.71}, "work_function_eV": {"clean": 4.6, "with_it": 4.46}, "d_band_centre_of_the_bonded_atoms_when_clean_eV": -3.3, "largest_move_of_a_slab_atom_Å": 0.18, "wavenumbers_cm-1": "13 25 34 57 73 78 113 151 212 240 298 575 588 891 927 982 1153 1206 1361 1387 1438 1449 2916 2916 2953 2974 2976", "poses_and_their_eV_above_it_on_the_structures_mesh": [["Al to 1 Al and 1 Cu; I to 1 Al", 0.0], ["Al to 1 Al and 1 Cu; I to 1 Al", 0.04], ["Al to 1 Al and 1 Cu", 0.1]], "structure_Å": "Al1 0.00 0.00 1.89; C2 1.03 0.35 3.53; H3 1.22 -0.61 4.03; H4 0.38 0.93 4.21; C5 2.35 1.10 3.28; H6 2.19 2.07 2.77; H7 2.89 1.31 4.21; H8 3.03 0.52 2.63; I9 -2.20 -1.33 2.59; Cu(s) 0.70 -0.16 -0.36; Al(s) -0.75 1.90 -0.03; Al(s) -3.61 -1.79 0.00"}, "run_times": ["a search for a fragment's poses with the learned potential PET-MAD (81 atoms): 758 s on 16 vCPUs (Intel Xeon).", "relaxations with a learned potential, and not DFT (81 atoms): 28 s on one shared H100.", "rev-vdW-DF2 relaxation of a slab, 6 runs (72 to 81 atoms): 53 to 1,117 s each on 16 vCPUs (AMD EPYC, Intel Xeon).", "rev-vdW-DF2 single point on a slab, with a search for lower electronic states, 4 runs (72 to 81 atoms): 18 to 334 s each on 16 vCPUs (AMD EPYC, Intel Xeon).", "r²SCAN+rVV10 single point on a slab, with a search for lower electronic states, 2 runs (72 to 81 atoms): 261 to 322 s each on 16 vCPUs (Intel Xeon).", "optB88-vdW single point on a slab, with a search for lower electronic states, 2 runs (72 to 81 atoms): 32 to 84 s each on 16 vCPUs (AMD EPYC, Intel Xeon).", "RPBE single point on a slab, with a search for lower electronic states, 2 runs (72 to 81 atoms): 27 to 32 s each on 16 vCPUs (AMD EPYC).", "rev-vdW-DF2 force constants of an adsorbate by finite differences in the DFT code, 2 runs (81 atoms): 482 to 1,187 s each on 16 vCPUs (Intel Xeon)."]}